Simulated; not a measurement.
{"formula": "FeCoRh2", "space_group": "I-4m2", "property": "plasma frequency and Fermi velocity", "method": {"name": "r²SCAN", "program": "The DFT code and BoltzTraP2 26.3.1", "known_error": "In our tests on 28 metals, its plasma frequencies missed the measured ones by 13% in the median and were mostly too high, most of all in the magnets Fe and FeSn, at 1.7 and 2.6 times the measured."}, "notes": ["BoltzTraP2 interpolated the bands from 840 irreducible k-points. The sums over the Fermi surface are at 300 K, without spin–orbit coupling. The plasma frequency is Drude's, unscreened. All electrons are taken to have one mean free path λ, which isn't calculated. Correlations that make electrons heavier are left out.", "These are the figures of the magnetic order that is given, and can change much with that order.", "The remaining notes are on the crystal's structure and ground state.", "r²SCAN puts the magnetic metals Cr, Fe and Co too low in energy beside many of their compounds, so one that has been made can seem unstable, most of all where that element is among its competing phases.", "r²SCAN can give a metal moments that are too large, or that the real one lacks, and can choose the wrong order."], "caution": "The crystal's structure or ground state is in some doubt; see the notes after the results.", "structure": {"cell": {"a": 3.674, "c": 7.726}, "sites": [["Fe", "2a", 0, 0, 0], ["Co", "2c", 0, 0.5, 0.25], ["Rh", "2b", 0, 0, 0.5], ["Rh", "2d", 0, 0.5, 0.75]], "relaxed_in": "r²SCAN", "starting_structure": "a calculated one from the Alexandria database"}, "values": {"plasma_frequency_eV": 4.61, "rms_fermi_velocity_1e5_m_per_s": 3.89, "resistivity_times_mean_free_path_1e-16_ohm_m2": 10.8, "lowest_plasma_frequency_eV": 4.44, "highest_plasma_frequency_eV": 4.69, "resistivity_times_mean_free_path_along_best_axis_1e-16_ohm_m2": 10.4, "resistivity_times_mean_free_path_along_worst_axis_1e-16_ohm_m2": 11.0, "spin_polarisation_of_current_percent": -3}, "ground_state": {"method": "r²SCAN", "program": "dft", "energy_above_hull_meV_per_atom": 97, "magnetic_order": "ferromagnetic"}, "notes_on_the_results": {"notes": ["The plasma frequency is 4.69 eV in the ab plane and 4.44 along c, with a root mean square of 4.61.", "The resistivity times λ is 11.0 × 10⁻¹⁶ Ω m² in the ab plane and 10.4 along c, with a harmonic mean of 10.8.", "The mean plasma frequency is 3.20 eV for the majority spin and 3.31 eV for the minority spin, which add in squares. In these sums the two spins have 0.22 and 0.48 states per eV and atom, with root-mean-square velocities of 4.86 and 3.36 × 10⁵ m/s. With one relaxation time, the current's spin polarisation is 3%, in favour of the minority spin.", "The remaining notes are on the crystal's structure and ground state.", "The ground state leaves out spin–orbit coupling, which is strong on Rh, and can change or remove the moments, and with them the order and any gap."]}, "run_times": {"this_property": ["r²SCAN single point with band energies, 6 runs (4 atoms, 3,888 k-points, spin-polarised): from 22 s (bands at 153 k-points) to 55 s (bands at 420 k-points) on 16 vCPUs (Intel Xeon), summing to 3.2 min.", "BoltzTraP2, band interpolation and Boltzmann transport, 3 runs (4 atoms, 14 bands): from 26 s (153 irreducible k-points) to 38 s (840 irreducible k-points) on 4 vCPUs (AMD EPYC), summing to 91 s.", "Together these used 57 vCPU-minutes."]}}